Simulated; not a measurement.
{"formula": "(N2H6)Br2·2H2O", "space_group": "P2_1/c", "property": "spin–orbit splittings at the band edges", "method": {"name": "r²SCAN with spin–orbit coupling", "program": "dft", "known_error": "In our tests on 11 semiconductors with no atom heavier than tellurium, r²SCAN's split-off energies were typically 5% under the measured ones (in Carrier and Wei, arXiv:cond-mat/0403409), while its gaps are usually too narrow, and its spin splittings have had only one test against measurement (Sakano et al., arXiv:1205.3005)."}, "notes": ["The bands, and so the gap, were made self-consistent with spin–orbit coupling, with no atom moved.", "The crystal has an inversion, which with time reversal keeps every level twofold, so no band's spins are split.", "The remaining notes are on the crystal's structure and ground state.", "In a crystal of molecules, the gap in r²SCAN+rVV10 was typically 35 to 45% narrower than by G₀W₀ in our tests."], "caution": "The crystal's structure or ground state is in some doubt; see the notes after the results.", "values": {"r²SCAN_gap_without_the_coupling_eV": 5.14, "r²SCAN_gap_with_the_coupling_eV": 5.04, "valence_top_at": "Γ", "conduction_bottom_at": "Γ", "valence_spin_splitting_meV": 0, "valence_spin_splitting_coefficient_α_eV_Å": 0, "conduction_spin_splitting_meV": 0, "conduction_spin_splitting_coefficient_α_eV_Å": 0}, "structure": {"cell": {"a": 6.586, "b": 6.984, "c": 7.879, "beta": 115.57}, "sites": [["N", "4e", 0.0649, 0.0204, 0.4482], ["H", "4e", 0.0429, 0.5791, 0.184], ["H", "4e", 0.1395, 0.6062, 0.9291], ["H", "4e", 0.1868, 0.1224, 0.5248], ["H", "4e", 0.2616, 0.5889, 0.4852], ["H", "4e", 0.3734, 0.6945, 0.3726], ["O", "4e", 0.2297, 0.6803, 0.381], ["Br", "4e", 0.3362, 0.1292, 0.2121]], "relaxed_in": "r²SCAN+rVV10", "starting_structure": "a calculated one from the Materials Project"}, "ground_state": {"method": "r²SCAN+rVV10", "program": "dft", "energy_above_hull_meV_per_atom": 87, "magnetic_order": "none"}, "notes_on_the_results": {"notes": ["Without the coupling, neither edge is a threefold level that lies clear of the other bands, so no split-off energy is given.", "The remaining notes are on the crystal's structure and ground state.", "Learned potentials relaxed some other structures of this formula and put them higher, and DFT didn't calculate them, so one may still be lower."]}, "run_times": {"this_property": ["r²SCAN single point (32 atoms, 36 k-points): 9 s on 4 vCPUs (AMD EPYC).", "r²SCAN single point (32 atoms, 120 k-points): 7 s on 16 vCPUs (AMD EPYC).", "r²SCAN single point with band energies, 2 runs (32 atoms, 36 k-points): 6 s (bands at 16 k-points) and 10 s (bands at 93 k-points) on 16 vCPUs (AMD EPYC).", "r²SCAN+SOC single point with band energies (32 atoms, 36 k-points, with a search for the band edges over many further k-points): 12 s on 16 vCPUs (AMD EPYC).", "Together these used 9.9 vCPU-minutes."]}}